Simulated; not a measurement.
{"formula": "C9H10Br2N2O3", "space_group": "P-1", "property": "band gap under pressure", "method": {"name": "r²SCAN+rVV10, from cells of slightly less and more volume with the shape and atoms relaxed, at 0 K", "program": "dft", "known_error": "In our tests of r²SCAN on nine mostly stiff crystals without moments, the gap's dE/d ln V was on average 1.0 eV from the measured one and its dE/dP 7 meV per GPa, though a soft crystal's error per GPa can be many times that."}, "notes": ["Its molecules, chains or layers are only weakly bound to one another, so the modulus, and any slope per GPa, is rough.", "The remaining notes are on the crystal's structure and ground state.", "In a crystal of molecules, the gap in r²SCAN+rVV10 was typically 35 to 45% narrower than by G₀W₀ in our tests."], "caution": "Some of these results are doubtful; see the notes after them.", "values": {"gap_slope_with_pressure_meV_per_GPa": -214, "gap_slope_with_log_volume_eV": 2.36, "least_direct_gap_slope_with_log_volume_eV": null, "hydrostatic_bulk_modulus_GPa": 11.1}, "structure": {"cell": {"a": 7.628, "b": 9.23, "c": 8.896, "alpha": 105.49, "beta": 106.85, "gamma": 95.17}, "sites": [["C", "2i", 0.0084, 0.1996, 0.3627], ["C", "2i", 0.1714, 0.8707, 0.6261], ["C", "2i", 0.1996, 0.2465, 0.945], ["C", "2i", 0.2586, 0.7615, 0.5208], ["C", "2i", 0.2717, 0.5303, 0.0291], ["C", "2i", 0.3896, 0.65, 0.1604], ["C", "2i", 0.4339, 0.4291, 0.2124], ["C", "2i", 0.4933, 0.5865, 0.2759], ["C", "2i", 0.4961, 0.3125, 0.2874], ["H", "2i", 0.0589, 0.2229, 0.9501], ["H", "2i", 0.1443, 0.9666, 0.5772], ["H", "2i", 0.1911, 0.1476, 0.2552], ["H", "2i", 0.1565, 0.6994, 0.4007], ["H", "2i", 0.192, 0.2461, 0.8206], ["H", "2i", 0.2689, 0.9222, 0.7515], ["H", "2i", 0.2516, 0.5493, 0.5733], ["H", "2i", 0.2753, 0.1595, 0.9778], ["H", "2i", 0.3713, 0.8275, 0.5016], ["H", "2i", 0.403, 0.3528, 0.6062], ["O", "2i", 0.0675, 0.1023, 0.2583], ["O", "2i", 0.0906, 0.3302, 0.4412], ["O", "2i", 0.3974, 0.1836, 0.2491], ["N", "2i", 0.2976, 0.3958, 0.0599], ["N", "2i", 0.3343, 0.6508, 0.5982], ["Br", "2i", 0.1012, 0.543, 0.8387], ["Br", "2i", 0.3952, 0.8573, 0.1806]], "relaxed_in": "r²SCAN+rVV10", "starting_structure": "a measured one from the Crystallography Open Database"}, "ground_state": {"method": "r²SCAN+rVV10", "program": "dft", "energy_above_hull_meV_per_atom": 271, "band_gap_eV": 3.44, "magnetic_order": "none"}, "notes_on_the_results": {"notes": ["With 2% less and more volume (steps of 0.02 in ln V), and the shape and atoms relaxed, the pressure changes by +0.23 and −0.21 GPa, which is a bulk modulus of 11.1 GPa. Each 1% of volume changes a by 0.18%, b by 0.34% and c by 0.67%, and the angles too.", "The r²SCAN+rVV10 gap changes by −48 meV when squeezed and by +47 meV when stretched, so dE/d ln V is 2.36 eV and dE/dP is −213.7 meV per GPa.", "The least direct gap changes by −48 meV when squeezed and by +34 meV when stretched. Those make no single slope. The squeezed side alone gives a dE/d ln V of 2.39 eV and the stretched side 1.71, and neither counts as a result.", "The remaining notes are on the crystal's structure and ground state.", "Its volume ends 6% smaller than in the measured structure from which it began. The calculation leaves out thermal and zero-point expansion."]}, "run_times": {"this_property": ["r²SCAN+rVV10 relaxation in a fixed cell, 11 runs (52 atoms, 80 k-points): from 41 s (1 step) to 3.4 min (11 steps) on 16 vCPUs, summing to 25 min.", "r²SCAN+rVV10 single point with band energies, 3 runs (52 atoms, 18 k-points): from 10 s (bands at 64 k-points) to 36 s (bands at 58 k-points) on 16 vCPUs, summing to 75 s.", "Together these used 7.0 vCPU-hours."]}}